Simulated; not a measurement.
{"formula": "AuN2Te", "space_group": "P-1", "property": "phonon spectrum", "method": {"name": "harmonic phonons by finite displacements in r²SCAN+rVV10", "program": "Our DFT code for the forces and phonopy 4.13 for the interpolation, with our own scripts for the force constants and sums", "known_error": "In our tests of r²SCAN, 11 of 136 crystals with a measured structure had an imaginary mode, and in 7 crystals whose lowest mode was at 20i to 73i cm⁻¹, VASP's lay within 9 cm⁻¹ of it."}, "notes": ["The force constants are from frozen waves at 8 distinct wavevectors, on a superlattice that is at least 7 Å across.", "The LO–TO splitting is from Born charges and ε∞ found by perturbation theory in our DFT code with r²SCAN.", "The zone's boundary is listed only where a wave doubles the cell.", "The dispersion's lines are in the reciprocal axes of the conventional cell, and run from Γ up to the wave that doubles the primitive cell. A point with * is interpolated, which is least sure for the lowest branches, and can make a real mode imaginary. At ζ = 0 the longitudinal modes have their shift for that direction. On a superlattice under 10 Å across, a low mode with * can be off by half or more, as one was in our test of HfVGe.", "A negative frequency is an imaginary one.", "Wavevectors q are in the reciprocal axes of the conventional cell.", "The values leave out spin–orbit coupling.", "The remaining notes are on the crystal's structure and ground state.", "Without spin–orbit coupling, a narrow gap in r²SCAN+rVV10 of a compound of Sb, Te, Hg or Tl can be too wide as well as too narrow.", "With spin–orbit coupling a gap in r²SCAN+rVV10 is usually too narrow, so it needn't be nearer the real one than the gap without."], "caution": "Some of these results are doubtful; see the notes after them.", "values": {"has_imaginary_modes": true, "most_imaginary_frequency_cm-1": -39, "most_imaginary_at": "q = (1/2, 0, 1/2)", "highest_frequency_cm-1": 2396, "optical_frequencies_at_gamma_cm-1": [38, 41, 44, 50, 57, 66, 81, 84, 84, 85, 98, 99, 121, 127, 147, 151, 183, 186, 195, 2394, 2396], "frequencies_at_zone_boundary_cm-1": {"q = (1/2, 0, 1/2)": [-39, 21, 32, 44, 50, 56, 56, 66, 72, 74, 78, 88, 89, 89, 96, 111, 131, 150, 157, 178, 188, 191, 2395, 2396], "q = (1/2, 0, 0)": [-38, 21, 33, 43, 49, 54, 58, 63, 74, 75, 79, 86, 88, 92, 95, 111, 131, 150, 157, 178, 188, 191, 2395, 2396], "q = (1/2, 1/2, 1/2)": [-34, 22, 28, 37, 53, 56, 61, 70, 73, 76, 82, 86, 89, 93, 100, 108, 125, 142, 152, 178, 188, 195, 2396, 2396], "q = (1/2, 1/2, 0)": [-34, 22, 30, 38, 53, 58, 63, 67, 73, 78, 82, 85, 88, 93, 99, 107, 125, 142, 152, 178, 188, 195, 2396, 2396], "q = (0, 0, 1/2)": [9, 12, 18, 36, 39, 42, 51, 57, 64, 82, 84, 84, 86, 98, 100, 121, 127, 147, 151, 183, 186, 195, 2395, 2396], "q = (0, 1/2, 0)": [14, 19, 21, 39, 41, 45, 49, 49, 61, 63, 82, 86, 87, 89, 106, 121, 133, 152, 160, 182, 186, 191, 2395, 2395], "q = (0, 1/2, 1/2)": [14, 16, 19, 40, 40, 43, 46, 54, 58, 66, 81, 86, 86, 89, 106, 121, 133, 152, 160, 182, 186, 191, 2395, 2395]}, "dispersion_cm-1": {"(ζ, 0, 0)": {"ζ = 0": [0, 0, 0, 38, 41, 44, 50, 57, 66, 81, 84, 84, 85, 98, 99, 121, 127, 147, 151, 183, 189, 195, 2394, 2396], "ζ = 1/8*": [-1, 16, 28, 36, 42, 46, 50, 60, 65, 80, 83, 84, 85, 90, 104, 118, 129, 144, 151, 183, 189, 195, 2395, 2396], "ζ = 1/4*": [6, 23, 32, 38, 43, 50, 50, 65, 73, 75, 81, 84, 86, 88, 104, 114, 131, 141, 154, 184, 188, 193, 2395, 2396], "ζ = 3/8*": [-29, 18, 35, 43, 44, 52, 55, 66, 71, 77, 79, 86, 87, 90, 99, 112, 132, 144, 156, 183, 187, 192, 2395, 2396], "ζ = 1/2": [-38, 21, 33, 43, 49, 54, 58, 63, 74, 75, 79, 86, 88, 92, 95, 111, 131, 150, 157, 178, 188, 191, 2395, 2396]}, "(0, ζ, 0)": {"ζ = 0": [0, 0, 0, 38, 41, 44, 50, 57, 67, 81, 84, 85, 85, 98, 99, 121, 127, 147, 151, 183, 186, 195, 2394, 2396], "ζ = 1/8*": [5, 6, 10, 38, 42, 44, 50, 55, 66, 80, 84, 84, 86, 95, 101, 121, 128, 148, 152, 183, 186, 195, 2394, 2396], "ζ = 1/4*": [9, 11, 19, 38, 43, 44, 48, 51, 63, 74, 83, 84, 86, 93, 104, 121, 130, 150, 156, 183, 185, 193, 2395, 2396], "ζ = 3/8*": [12, 16, 22, 39, 42, 46, 48, 48, 60, 68, 82, 85, 86, 90, 105, 121, 132, 151, 159, 182, 185, 192, 2395, 2395], "ζ = 1/2": [14, 19, 21, 39, 41, 45, 49, 49, 61, 63, 82, 86, 87, 89, 106, 121, 133, 152, 160, 182, 186, 191, 2395, 2395]}, "(0, 0, ζ)": {"ζ = 0": [0, 0, 0, 38, 41, 44, 50, 57, 66, 81, 84, 84, 86, 98, 99, 121, 127, 147, 151, 183, 186, 195, 2394, 2396], "ζ = 1/8*": [3, 4, 7, 37, 41, 43, 50, 57, 66, 81, 84, 84, 86, 98, 99, 121, 127, 147, 151, 183, 186, 195, 2394, 2396], "ζ = 1/4*": [6, 8, 12, 37, 40, 43, 51, 57, 65, 82, 83, 84, 86, 98, 100, 121, 127, 147, 151, 183, 186, 195, 2394, 2396], "ζ = 3/8*": [8, 11, 17, 37, 40, 42, 51, 57, 65, 82, 83, 84, 86, 98, 100, 121, 127, 147, 151, 183, 186, 195, 2395, 2396], "ζ = 1/2": [9, 12, 18, 36, 39, 42, 51, 57, 64, 82, 84, 84, 86, 98, 100, 121, 127, 147, 151, 183, 186, 195, 2395, 2396]}}, "density_of_states": {"bin_width_cm-1": 200, "percent_of_modes": [89, 0, 0, 0, 0, 0, 0, 0, 0, 0, 0, 8], "percent_imaginary": 2.4}, "mean_frequency_cm-1": null, "zero_point_energy_meV_per_atom": null, "vibrational_entropy_J_per_K_mol_atoms": null, "isochoric_heat_capacity_J_per_K_mol_atoms": null}, "structure": {"cell": {"a": 3.938, "b": 6.424, "c": 8.273, "alpha": 80.98, "beta": 91.47, "gamma": 93.13}, "sites": [["Au", "1a", 0, 0, 0], ["Au", "1e", 0.5, 0.5, 0], ["N", "2i", -0.1069, 0.3185, 0.399], ["N", "2i", 0.0883, 0.2103, 0.38], ["Te", "2i", 0.4918, 0.7968, 0.1756]], "relaxed_in": "r²SCAN+rVV10", "starting_structure": "a calculated one from the Alexandria database"}, "ground_state": {"method": "r²SCAN+rVV10", "program": "our DFT code", "energy_above_hull_meV_per_atom": 64, "magnetic_order": "none"}, "notes_on_the_results": {"notes": ["There are imaginary modes at 4 of the 8 wavevectors that were calculated. The lowest calculated mode is 39i cm⁻¹ at q = (1/2, 0, 1/2). It has 97% of its kinetic energy on N. N moves furthest. So the crystal would distort at 0 K, unless zero-point motion prevents it. Heat can make such a structure stable, which harmonic phonons can't show.", "The optical frequencies at Γ are without the shift of the longitudinal modes, which takes none above the highest.", "The sums over the modes don't count as values, since they need every mode to be real. With every imaginary mode, which is 2.4% of all, taken as a real one of the same size, the sums over the zone give a mean frequency of 284 cm⁻¹, a zero-point energy of 52.7 meV per atom, and at 298 K an entropy of 46.4 and a heat capacity of 22.4 J/(K·mol of atoms). The lowest gap in the spectrum runs from 160 to 178 cm⁻¹.", "The remaining notes are on the crystal's structure and ground state.", "The crystal's relaxation moved far from the starting structure."]}, "run_times": {"this_property": ["Our DFT code, r²SCAN+rVV10 single point, 124 runs: from 5 s (8 atoms, 128 k-points) to 21 s (16 atoms, 64 k-points) on 16 vCPUs (AMD EPYC), summing to 28 min.", "Our DFT code, r²SCAN DFPT permittivity and Born charges with their ground state (8 atoms, 84 k-points, further k-points of its own for the field's response): 48 s on 16 vCPUs (AMD EPYC).", "phonopy, phonon spectrum and thermal properties from given force constants (8 atoms): 3 s on 4 vCPUs (AMD EPYC).", "phonopy, phonon density of states from given force constants (8 atoms): 2 s on 4 vCPUs (AMD EPYC).", "phonopy, phonon dispersion from given force constants (8 atoms): 2 s on 4 vCPUs (AMD EPYC).", "Together these used 7.6 vCPU-hours."]}}